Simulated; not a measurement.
{"formula": "Mg3Zn8Al", "space_group": "R3m", "property": "relaxed structure and formation energy", "method": {"name": "r²SCAN", "program": "dft", "known_error": "On alloys and other crystals with few anions or none in our tests, it missed measured formation enthalpies by 0.05 eV per atom and volumes by 1.5% on average. Its competing phases and elements may have used any of our builds. Put on one zero, their energies agreed within 0.13 meV per atom in nine of ten, but about one magnetic run in fifty ended in another state."}, "notes": ["A learned potential took the relaxation's first steps, and DFT finished it. No distortion of lower symmetry was looked for, except any that an order of spins or orbitals brings, so the crystal may be unstable against one.", "The hull is built from a list of measured and predicted phases of these elements, in the same method. Most of those were relaxed by a learned potential and then loosely by DFT, which in a few left the potential's cell as it was.", "The states at the Fermi level are averaged over about 0.1 eV.", "A label such as Mg1 counts that element's sites, in the structure's order.", "The formation energy is relative to hcp Mg, hcp Zn and fcc Al.", "Our list of phases has no other structure of this formula, so none was compared."], "structure": {"cell": {"a": 5.139, "c": 24.948}, "sites": [["Mg", "3a", 0, 0, 0], ["Mg", "3a", 0, 0, 0.1253], ["Mg", "3a", 0, 0, 0.5021], ["Zn", "3a", 0, 0, 0.3132], ["Zn", "3a", 0, 0, 0.8134], ["Zn", "9b", 0.1666, 0.8334, 0.396], ["Zn", "9b", 0.1664, 0.8336, 0.8971], ["Al", "3a", 0, 0, 0.6271]], "relaxed_in": "r²SCAN", "before_relaxation": {"source": "a calculated one from the Alexandria database", "space_group": "R3m", "cell": {"a": 5.251, "c": 25.036}, "sites": [["Mg", "3a", 0, 0, 0], ["Mg", "3a", 0, 0, 0.1262], ["Mg", "3a", 0, 0, 0.5029], ["Zn", "3a", 0, 0, 0.3137], ["Zn", "3a", 0, 0, 0.8139], ["Zn", "9b", 0.1664, 0.8336, 0.3966], ["Zn", "9b", 0.1664, 0.8336, 0.8977], ["Al", "3a", 0, 0, 0.627]]}}, "values": {"formation_energy_eV_per_atom": -0.079, "energy_above_hull_meV_per_atom": 47, "cohesive_energy_eV_per_atom": 1.79, "band_gap_eV": 0.0, "states_at_fermi_level_per_eV_per_atom": 0.29, "unenhanced_sommerfeld_coefficient_mJ_per_K2_per_mol_of_atoms": 0.69, "density_g_per_cm3": 5.44, "volume_Å3_per_atom": 15.85, "magnetic_order": "none", "dimensions_of_bonding": 3, "is_polar": true, "nearest_neighbours_Å": {"Zn–Zn": 2.54, "Zn–Al": 2.95, "Mg–Zn": 2.96}, "neighbours": {"Mg1": "12 Zn (3 at 2.96 and 9 at 3.01 Å), 1 Mg at 3.13 Å and 3 Al at 3.13 Å", "Mg2": "12 Zn at 3.01 Å and 4 Mg (1 at 3.13 and 3 at 3.16 Å)", "Mg3": "12 Zn (6 at 2.99, 3 at 3.02 and 3 at 3.03 Å), 1 Al at 3.12 Å and 3 Mg at 3.16 Å", "Zn1": "6 Zn at 2.54 Å, 3 Al at 3.01 Å and 3 Mg at 3.01 Å [icosahedron]", "Zn2": "6 Zn (3 at 2.56 and 3 at 2.57 Å) and 6 Mg (3 at 3.01 and 3 at 3.02 Å) [icosahedron]", "Zn3": "6 Zn (1 at 2.54 and 5 at 2.57 Å), 1 Al at 2.95 Å and 5 Mg (4 at 3.01 and 1 at 3.03 Å) [icosahedron]", "Zn4": "6 Zn (1 at 2.54, 3 at 2.56 and 2 at 2.57 Å), 4 Mg (1 at 2.96, 2 at 2.99 and 1 at 3.01 Å) and 2 Al at 3.02 Å [icosahedron]", "Al": "12 Zn (3 at 2.95, 3 at 3.01 and 6 at 3.02 Å) and 4 Mg (1 at 3.12 and 3 at 3.13 Å)"}, "lowest_mixture_of_other_formulas": [{"formula": "MgZn2", "space_group": "P6_3/mmc", "share_of_atoms": 0.607, "formation_energy_eV_per_atom": -0.165, "structure_is_from": "the Materials Project"}, {"formula": "Mg2Zn11", "space_group": "Pm-3", "share_of_atoms": 0.309, "formation_energy_eV_per_atom": -0.084, "structure_is_from": "the Materials Project"}, {"formula": "Al", "share_of_atoms": 0.083}], "energy_above_that_mixture_meV_per_atom": 47}, "notes_on_the_results": {"notes": ["No lower state came from starting with parallel spins."]}, "run_times": {"relaxation_and_ground_state": ["The learned potential PET-MAD, first guess at the structure, which DFT may not use (12 atoms): 16 s on 4 vCPUs (AMD EPYC).", "r²SCAN single point, 4 runs (12 atoms): from 21 s (196 k-points, light settings) to 35 s (196 k-points, spin-polarised, light settings) on 4 vCPUs (Intel Xeon), summing to 1.7 min.", "r²SCAN relaxation, 2 runs (12 atoms): 8 s (242 k-points, 6 steps) and 8 s (500 k-points, 4 steps) on 16 vCPUs (AMD EPYC).", "r²SCAN single point with band energies (12 atoms, 256 k-points, bands at 150 k-points): 23 s on 16 vCPUs (Intel Xeon).", "Together these used 18 vCPU-minutes."]}}